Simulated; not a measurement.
{"formula": "Sr2AcPaN4", "space_group": "P2/m", "property": "refractive index and optical absorption", "method": {"name": "r²SCAN by independent particles, moved to HSE06's gap, without excitons, local fields, phonons or spin–orbit coupling", "program": "dft", "known_error": "In our tests on 54 crystals with direct gaps over 1.2 eV, it missed the refractive index measured below the gap by 3% on average, while Abbe numbers were about a quarter too high, and absorption near the edge was often only half the measured."}, "notes": ["If p, d or f levels of Pa form a band edge, spin–orbit coupling mixes them, which can brighten a weak or forbidden transition, though not one that parity forbids, and can shrink the spread between polarisations. r²SCAN misplaces the f levels of Pa, so the transitions from or to them are unreliable.", "The onsets share the error of HSE06's gap. In our three tests on gaps that end in an empty f level, HSE06 without spin–orbit coupling lay 0 to 1.1 eV above the measured optical gap.", "The remaining notes are on the crystal's structure and ground state.", "Few compounds of Pa have been made, so a missing competing phase is likelier than usual.", "With spin–orbit coupling a gap in r²SCAN is usually too narrow, so it needn't be nearer the real one than the gap without."], "caution": "Some of these results are doubtful; see the notes after them.", "structure": {"cell": {"a": 6.448, "b": 3.732, "c": 6.539, "beta": 110.38}, "sites": [["Sr", "1a", 0, 0, 0], ["Sr", "1f", 0, 0.5, 0.5], ["Ac", "1e", 0.5, 0.5, 0], ["Pa", "1g", 0.5, 0, 0.5], ["N", "2m", 0.2963, 0, 0.7156], ["N", "2n", 0.2852, 0.5, 0.2797]], "relaxed_in": "r²SCAN", "starting_structure": "a calculated one from the Alexandria database"}, "values": {"refractive_index_at_long_wavelengths": 2.54, "electronic_permittivity": 6.46, "refractive_index_at_589_nm": 2.86, "refractive_index_at_589_nm_by_polarisation": {"perpendicular to the bc plane": 2.72, "along b": 2.91, "along c": 2.93}, "birefringence_at_long_wavelengths": 0.185, "birefringence_at_589_nm": 0.212, "abbe_number": null, "onset_of_direct_absorption_at_1_per_μm_eV": 1.95, "onset_above_band_gap_eV": 0.45, "onset_of_direct_absorption_at_10_per_μm_eV": 2.63, "direct_absorption_at_589_nm_per_μm": 2.4, "efficiency_of_an_ideal_solar_cell_0.5_μm_thick_by_direct_absorption_percent": 19.9}, "ground_state": {"method": "r²SCAN", "program": "dft", "energy_above_hull_meV_per_atom": 55, "magnetic_order": "none"}, "notes_on_the_results": {"notes": ["Every transition is moved up by 0.66 eV, which makes the least direct gap 1.58 eV, as in HSE06. The band gap in HSE06 is 1.51 eV, and without phonons nothing is absorbed between the two.", "The transition across r²SCAN's least direct gap, at Γ, is weak: its Kane energy 2|p|²/m is 0.03 eV, as a mean over polarisations. The first transition at that point whose mean Kane energy is 1 eV or more lies 2.88 eV higher.", "Direct absorption that is under 1 per μm, but can still matter in a thick piece, begins at the least direct gap of 1.58 eV.", "Some polarisation reaches 1 per μm at 1.78 eV, and at 2.28 eV all of them do, a spread of 0.50 eV. The first polarisation lies nearly perpendicular to the ab plane and the last at 17° from a, 77° apart.", "Up to 9 eV, the mean ε₂, smoothed by 0.1 eV, has peaks of 4.5 at 3.6 eV and 6.4 at 5.6 eV.", "Light of 589 nm lies above the direct gap, so the index there is the real part of a complex one, which we haven't tested and which can change fast with the wavelength. The mean index rises by 0.1542 from 656 to 486 nm, for an Abbe number of 12.0, which doesn't count, since the crystal absorbs at or near those wavelengths.", "Sunlight (AM1.5G) offers 28.7 mA/cm² above the band gap of 1.51 eV, of which a film 500 nm thick on a mirror, with no reflection at its front, absorbs 18.0 by direct transitions. With only the radiative loss of a perfect absorber with that gap, a film's efficiency would be 19.9%.", "Spin–orbit coupling, which is left out, narrows the least direct gap by 0.24 eV, and may move the onsets by as much. The absorption at 589 nm could then be much stronger.", "The remaining notes are on the crystal's structure and ground state.", "At its size, the gap in r²SCAN is typically 20 to 40% too narrow, by our tests, and can be under half the real one."]}, "run_times": {"this_property": ["HSE06 single point with band energies (8 atoms, 96 k-points, bands at 2 k-points): 2.5 min on 16 vCPUs (Intel Xeon).", "r²SCAN single point with independent-particle optics, 2 runs (8 atoms, 240 k-points): 42 s (1 k-point for the optics, 46 empty bands) and 11 min (64 empty bands, k·p interpolation between the k-points) on 4 vCPUs (Intel Xeon).", "Together these used 85 vCPU-minutes."]}}